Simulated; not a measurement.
{"formula": "WB", "space_group": "I4_1/amd", "property": "vacancy", "of": {"defect": "W vacancy", "charge": 0}, "method": {"name": "r²SCAN supercell, relaxed in a fixed cell", "program": "dft", "known_error": "In 25 pure metals the vacancy's energy was 0.3 eV from the measured one on average and up to 1.1 eV off; no alloy or metallic compound was checked, and of magnetic compounds only two oxides, whose O vacancies were 0.3 and 0.9 eV too high."}, "notes": ["It is in a supercell of 72 atoms that repeats every 9.4 Å.", "In the compound the chemical potential of W is at most its element's, and wherever it is lower, the vacancy costs less by as much.", "The values leave out spin–orbit coupling."], "structure": {"origin_choice": 2, "cell": {"a": 3.129, "c": 16.891}, "sites": [["W", "8e", 0, 0.25, 0.0719], ["B", "8e", 0, 0.25, 0.2188]], "relaxed_in": "r²SCAN", "starting_structure": "a measured one from the Crystallography Open Database"}, "values": {"formation_energy_with_its_atom_put_in_its_element_eV": 1.26, "the_same_with_no_atom_moved_eV": 1.62, "element_as": "bcc W (space group Im-3m)", "change_of_net_moment_muB": 0.0}, "ground_state": {"method": "r²SCAN", "program": "dft", "energy_above_hull_meV_per_atom": 0, "magnetic_order": "none"}, "notes_on_the_results": {"notes": ["Relaxing moves the nearest atoms: 7 B by 0.01 to 0.13 Å inwards.", "A learned potential (PET-OMat) gave DFT its first guess, and found no other low minimum by pushing the atoms around this vacancy."]}, "run_times": {"this_property": ["The learned potential PET-OMat, relaxations of a supercell with a vacancy (71 atoms, 1 defect position): 26 s on 16 vCPUs (Intel Xeon).", "r²SCAN relaxation in a fixed cell, 2 runs (3×3×3 k-mesh): 76 s (71 atoms, 5 steps) and 1.7 min (72 atoms, 4 steps) on 16 vCPUs (AMD EPYC).", "r²SCAN single point, 5 runs: from 10 s (8 atoms, 1,800 k-points) to 98 s (71 atoms, 200 k-points) on 16 vCPUs (AMD EPYC), summing to 5.5 min.", "r²SCAN single point (8 atoms, 243 k-points): 3 s on 4 vCPUs (Intel Xeon).", "Together these used 2.4 vCPU-hours.", "Its runs, timed or not, include those on the perfect crystal, but not any shared ones behind its element's energy."]}}